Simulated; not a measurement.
{"formula": "RbInAl2I8", "space_group": "P-3", "property": "electric field gradients and quadrupole couplings", "method": {"name": "r²SCAN+rVV10", "program": "dft", "known_error": "In our tests on 74 crystals, 83 quadrupole couplings of various elements lay typically 10% from the measured ones, and within 25% four times in five, though small ones can be far off."}, "notes": ["The gradients are for atoms at rest. Vzz is the tensor's principal value of largest size. A coupling is the size of eQVzz/h, for the isotope's tabulated quadrupole moment Q (Stone, IAEA, INDC(NDS)-0833, 2021). A site's number counts its element's sites in the structure's order.", "Spin–orbit coupling is left out, which can move the gradients at and beside In and I. In our tests it moved some heavy elements' by next to nothing, and Bi's in Bi₂Se₃ by over half.", "The remaining notes are on the crystal's structure and ground state.", "The gap of a halide in r²SCAN+rVV10 is typically 25 to 35% too narrow, by our tests."], "values": {"sites": {"Rb": {"Vzz_1e21_V_per_m2": 0.21, "asymmetry": 0.0, "isotope": "87Rb", "quadrupole_coupling_size_MHz": 0.679, "highest_NQR_line_MHz": 0.34}, "In": {"Vzz_1e21_V_per_m2": -1.94, "asymmetry": 0.0, "isotope": "115In", "quadrupole_coupling_size_MHz": 36.3, "highest_NQR_line_MHz": 6.05}, "Al": {"Vzz_1e21_V_per_m2": -0.172, "asymmetry": 0.0, "isotope": "27Al", "quadrupole_coupling_size_MHz": 0.609, "highest_NQR_line_MHz": 0.183}, "I1": {"Vzz_1e21_V_per_m2": 42.6, "asymmetry": 0.0, "Vzz_axis": "along c (towards a neighbouring Al)", "isotope": "127I", "quadrupole_coupling_size_MHz": 709, "highest_NQR_line_MHz": 213}, "I2": {"Vzz_1e21_V_per_m2": 42.2, "asymmetry": 0.1, "Vzz_axis": "towards a neighbouring Al", "isotope": "127I", "quadrupole_coupling_size_MHz": 702, "highest_NQR_line_MHz": 210}}}, "structure": {"cell": {"a": 7.364, "c": 11.224}, "sites": [["Rb", "1a", 0, 0, 0], ["In", "1b", 0, 0, 0.5], ["Al", "2d", "1/3", "2/3", 0.2291], ["I", "2d", "1/3", "2/3", 0.003], ["I", "6g", -0.0035, 0.3471, 0.3008]], "relaxed_in": "r²SCAN+rVV10", "starting_structure": "a calculated one from the Alexandria database"}, "ground_state": {"method": "r²SCAN+rVV10", "program": "dft", "energy_above_hull_meV_per_atom": 29, "magnetic_order": "none"}, "notes_on_the_results": {"notes": ["By Löwdin's projections, I1's p orbital along the axis of Vzz holds 1.54 electrons, and the two across it 1.90 each on average; I2's p orbital along the axis of Vzz holds 1.53 electrons, and the two across it 1.87 each on average. These counts move charge from anions to cations, so they compare only between sites with like neighbours, and to about 0.03 electron. In our tests such counts followed large changes of a gradient, but not always those of about 10%."]}, "run_times": {"this_property": ["r²SCAN+rVV10 single point with electric field gradients (12 atoms, 81 k-points): 6 s on 16 vCPUs (AMD EPYC).", "r²SCAN+rVV10 single point (12 atoms, 81 k-points): 16 s on 16 vCPUs (Intel Xeon).", "Together these used 5.9 vCPU-minutes."]}}